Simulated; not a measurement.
{"material": "amorphous B₆₇Si₃₃ oxynitride with 26% N", "nominal_atomic_percent": {"B": 27.09, "N": 15.49, "O": 44.08, "Si": 13.34}, "how_its_cells_were_made": "The learned potential PET-MAD-S 1.6 cooled 6 melts of about 103 atoms (starting temperature 3800 to 4400 K) at 110 to 120 K/ps, with its pressure corrected to DFT's, to 45% of their starting temperature, and then to 300 K in a few ps. VASP, in r²SCAN+rVV10 without spin, then relaxed each glass's atoms and volume at 0 K. Springs kept the hot anions from pairing. So fast a quench leaves more disorder than a real glass has, and the composition may really crystallise or unmix.", "caution": "Some of these results are doubtful; see the notes after them.", "cell": "Number 1 of 6. One cell's values scatter about the glass's.", "atoms_in_the_cell": {"B": 27, "N": 15, "O": 44, "Si": 13}, "structure": {"method": "A learned potential's quench, last relaxed in r²SCAN+rVV10 by our DFT code.", "cubic_cell_side_angstrom": 10.575, "positions_angstrom": {"B": [[2.7, 10.28, 3.63], [8.38, 4.99, 0.47], [4.66, 4.99, 8.01], [7.57, 9.15, 7.42], [5.24, 2.48, 3.87], [10.04, 7.99, 4.3], [4.14, 9.24, 9.86], [2.85, 8.89, 1.48], [4.19, 8.41, 4.87], [3.16, 0.82, 1.51], [6.69, 9.07, 9.62], [1.61, 6.53, 7.08], [1.46, 4.9, 3.8], [10.49, 10.04, 10.16], [0.0, 6.61, 8.93], [2.58, 4.04, 7.0], [9.09, 8.1, 10.13], [0.24, 5.29, 0.41], [8.42, 8.24, 6.06], [5.52, 6.47, 6.08], [7.63, 4.92, 5.7], [1.39, 1.39, 9.8], [9.12, 1.26, 9.32], [1.07, 3.26, 5.41], [6.02, 5.44, 10.25], [9.85, 4.59, 4.8], [1.81, 6.46, 2.18]], "N": [[10.52, 2.06, 2.3], [7.24, 4.61, 10.25], [1.88, 7.88, 1.94], [5.04, 7.59, 5.36], [7.69, 8.4, 10.37], [3.06, 10.14, 2.23], [3.93, 3.89, 7.33], [9.69, 4.35, 0.54], [3.11, 9.27, 4.61], [1.7, 3.49, 4.08], [6.21, 2.6, 7.9], [8.34, 9.67, 6.32], [5.19, 2.61, 5.14], [5.09, 4.75, 9.37], [10.2, 8.79, 0.24]], "O": [[8.56, 10.5, 2.02], [0.25, 5.42, 4.25], [1.84, 10.03, 6.88], [0.65, 5.78, 9.78], [8.55, 4.91, 4.66], [0.53, 7.04, 7.76], [9.63, 10.56, 9.19], [6.09, 0.1, 1.67], [8.28, 6.2, 1.18], [6.19, 2.25, 0.02], [3.7, 9.71, 8.66], [5.33, 2.4, 2.55], [3.25, 8.76, 0.2], [0.44, 10.06, 2.43], [9.35, 7.11, 9.26], [7.76, 1.72, 5.84], [8.82, 2.03, 8.25], [0.94, 5.62, 1.51], [2.28, 7.4, 6.29], [2.59, 2.0, 1.89], [10.3, 3.5, 5.52], [0.48, 8.68, 4.91], [0.91, 2.57, 10.29], [8.99, 7.55, 5.07], [4.04, 1.09, 6.97], [9.02, 1.77, 0.02], [5.8, 6.52, 0.49], [7.03, 10.36, 4.1], [4.05, 0.99, 0.5], [6.93, 9.73, 8.44], [7.97, 4.19, 6.82], [6.92, 8.29, 2.35], [1.05, 0.19, 10.44], [1.89, 5.22, 7.16], [6.52, 5.67, 5.54], [5.45, 9.06, 10.16], [9.93, 7.82, 2.94], [1.98, 0.82, 4.05], [7.69, 7.76, 7.15], [4.98, 6.14, 7.33], [2.18, 1.36, 8.72], [1.85, 2.98, 6.47], [9.53, 0.56, 4.35], [2.36, 5.79, 3.25]], "Si": [[10.16, 2.71, 0.7], [1.54, 2.13, 3.1], [9.85, 0.54, 2.76], [0.3, 8.57, 1.83], [5.46, 1.47, 1.17], [7.11, 7.35, 1.04], [7.16, 9.89, 2.56], [1.85, 8.87, 5.74], [7.75, 2.62, 7.17], [2.94, 0.26, 7.79], [4.83, 2.51, 6.79], [8.16, 0.32, 5.18], [6.21, 3.4, 9.44]]}}, "density": {"method": "The volume that VASP's r²SCAN+rVV10 gave after the learned potential's quench.", "known_error": "It was 4% from the measured density (root mean square) in 45 oxide glasses and dense films.", "g_per_cm3": 2.21}, "thermal_conductivity": {"method": "Calculated by the harmonic theory of Allen and Feldman, in r²SCAN+rVV10 without spin, by our plane-wave PAW DFT code. That relaxed the cell's atoms again at its volume, to 0.003 eV/Å, and found its force constants by perturbation theory, at 500 eV and Γ. They were interpolated to 4×4×4 wavevectors, with the long-ranged forces of the Born charges. A mode's diffusivity sums its couplings to the others by the heat flux, and we gave that sum's delta function a Gaussian's standard deviation of 2 meV, which is four spacings of the lower half of the modes. The modes have Bose–Einstein statistics, and the structure is frozen at every temperature. Anharmonicity, the long free paths of sound waves, any electrons' heat and a film's interfaces are left out.", "known_error": "It usually reads low, and it failed its check on films. For about 55 bulk oxide glasses at room temperature, it gave a median 0.8 of the measured value, and 0.65 to 1.1 for eight in ten. About a quarter of those were measured as diffusivities, which we multiplied by our own heat capacities. For 19 oxide and nitride films the median was 0.8 too, but that range was 0.5 to 1.6, and it predicted the changes between one laboratory's films no better than assuming none. In–Zn and In–Ga–Zn oxides read 0.45 to 0.75, and no oxide of Hf or Zr could be checked. Other temperatures are nearly unchecked, and the cold values can be much lower still, as Si₃N₄'s was at 100 K.", "at_300_k_w_per_m_k": 0.826, "along_x_y_and_z_at_300_k_w_per_m_k": [0.762, 0.816, 0.902], "by_temperature_w_per_m_k": {"100 K": 0.364, "150 K": 0.52, "200 K": 0.644, "250 K": 0.744, "300 K": 0.826, "400 K": 0.953, "500 K": 1.04, "600 K": 1.11}}, "dielectric_response": {"method": "Perturbation theory in r²SCAN+rVV10 by our DFT code, on a shifted 2×2×2 mesh, with the ions' part from the harmonic modes at Γ. One soft mode can dominate that part in a cell.", "known_error": "These weren't themselves checked against measurements. In 356 oxide cells both constants were a median 2% above those of a method in VASP, whose static constant erred by about 25% against measured oxides. That one was 1.6 to 1.8 times too high for five of nine films with much La or Zr, and only 0.4 to 0.6 of the four highest measured constants, those of Nb₂O₅, SrTa₂O₆, LaLuO₃ and a bismuth borate.", "electronic_dielectric_constant": 2.57, "static_dielectric_constant": 4.32, "mean_born_charges_e": {"B": 2.19, "N": -1.94, "O": -1.65, "Si": 3.29}}, "notes_on_the_results": {"caution": ["In this cell, as last relaxed in r²SCAN+rVV10 by our DFT code, boron has only two neighbours within 2 Å at 2 of 27 sites. The learned potential's fast quench often leaves such atoms, which a real glass needn't have. In r²SCAN+rVV10, cells with them typically have a harmonic mode at 1,800 to 2,100 cm⁻¹, which cells without them lack."]}, "run_times": ["r²SCAN+rVV10 relaxation, perturbation theory with a field and Allen–Feldman sums in our DFT code (99 atoms): 426 s on 16 vCPUs (AMD EPYC)."]}